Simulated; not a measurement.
{"formula": "WMoTeS3", "space_group": "P3m1", "property": "optical response and colour of a metal", "method": {"name": "r²SCAN+rVV10", "program": "dft", "known_error": "In our tests on 21 metals, its reflectance near 633 nm missed the measured one by 4 percentage points in the median, but by 19 to 28 in copper, TiN and AuAl₂, and in an earlier test by 38 in VN."}, "notes": ["The spectrum is that of independent particles, without local fields or spin–orbit coupling. The free electrons' damping isn't calculated, but taken as 0.1 eV. The transitions between bands are smeared by 0.1 eV, and their lifetimes, which would smooth peaks and dips, are left out.", "A reflectance is a flat surface's at normal incidence, and the colour is that of its mirror reflection in daylight. They and ε are means over polarisations. The film is free-standing and has that mean ε, and the sunlight is AM1.5G. The sphere is far smaller than the wavelength, and a value for a range is a mean over photon energy.", "Local fields would change ε most for light polarised perpendicular to its layers."], "caution": "Some of these results are doubtful; see the notes after them.", "values": {"unscreened_plasma_energy_of_free_electrons_eV": null, "polarisation_of_plasmon_and_onset": "none, as they are those of the mean ε", "lowest_plasmon_eV": null, "interband_onset_eV": 0.88, "reflectance_percent": {"450 nm": 44, "550 nm": 39, "633 nm": 39, "650 nm": 39}, "permittivity_at_633_nm": {"ε1": 17, "ε2": 7.8}, "interband_ε2": {"0.5 eV": 0.01, "0.75 eV": 0.11, "1 eV": 4.0, "1.25 eV": 3.3, "1.5 eV": 4.1, "2 eV": 8.2, "3 eV": 14, "5 eV": 12}, "colour_CIELAB": {"L*": 69, "a*": 1, "b*": -5, "C*": 5}, "sunlight_absorbed_by_an_opaque_piece_percent": 62, "daylight_through_a_10_nm_film_percent": 36, "width_of_hyperbolic_range_eV": 0.0, "absorption_of_a_small_sphere_in_water_um2_per_um3": {"400 to 700 nm": 5.2, "700 to 1350 nm": 1.2}, "mean_interband_ε2_from_800_to_2500_nm": 2.3}, "structure": {"cell": {"a": 3.251, "c": 25.888}, "sites": [["W", "1a", 0, 0, 0], ["W", "1b", "1/3", "2/3", 0.2388], ["Mo", "1a", 0, 0, 0.477], ["Mo", "1b", "1/3", "2/3", 0.7379], ["Te", "1a", 0, 0, 0.6639], ["Te", "1a", 0, 0, 0.8118], ["S", "1a", 0, 0, 0.1795], ["S", "1a", 0, 0, 0.2981], ["S", "1b", "1/3", "2/3", 0.0593], ["S", "1b", "1/3", "2/3", 0.418], ["S", "1b", "1/3", "2/3", 0.5362], ["S", "1b", "1/3", "2/3", 0.9406]], "relaxed_in": "r²SCAN+rVV10", "starting_structure": "a calculated one from the Alexandria database"}, "ground_state": {"method": "r²SCAN+rVV10", "program": "dft", "energy_above_hull_meV_per_atom": 65, "magnetic_order": "none"}, "notes_on_the_results": {"notes": ["In this method it is a semimetal, whose few free carriers depend on how the Fermi level is smeared. Their plasma energy comes out about 0.5 eV (0.7 across c and 0.0 along c), which is too rough to count as a value, and the plasmon gets none either.", "Up to 8 eV, the mean ε₂ of the transitions between bands has local peaks of 15 at 2.8 eV, 15 at 3.6 eV and 13 at 5.2 eV. It first reaches 1 at 0.88 eV.", "At 633 nm, by axis, ε is 20 + 10i across c and 12 + 2.4i along c. Depending on the polarisation, it reflects 43% across c and 31% along c, a contrast of 13 points by the unrounded values.", "The absorption of a small sphere of it in water has no strong, clear peak between 0.5 and 5 eV, but rises to 31 μm² per μm³ by 5 eV. The sphere's plasmon needs ε₁ near −3.5 and a small ε₂.", "From 5.16 eV to 6.74 eV, ε₁ is negative for one polarisation and positive for another, and that is the widest of several such stretches. But to count as hyperbolic it has to be larger in size than ε₂ in both, and no such range is 0.05 eV wide. Within that stretch it comes nearest at 6.21 eV, where ε is −2.6 + 9.2i across c and 3.1 + 11i along c.", "The remaining notes are on the crystal's structure and ground state.", "The ground state's bands, in r²SCAN+rVV10, touch or overlap only slightly, and that functional can close a real gap."]}, "run_times": {"this_property": ["r²SCAN+rVV10 single point with independent-particle optics (12 atoms, 338 k-points, 151 bands, k·p interpolation between the k-points): 38 s on 16 vCPUs (AMD EPYC)."]}}